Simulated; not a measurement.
{"material": "amorphous Ge₁₄As₈Se₇₈", "family": "selector and phase-change alloys", "design": {"base": "Se", "second": "Ge", "second_percent": 14, "third": "As", "third_percent": 8, "fourth": null, "fourth_percent": 0}, "nominal_atomic_percent": {"As": 8.0, "Ge": 14.0, "Se": 78.0}, "method": "One cell of this glass, which learned potentials quenched from the melt and DFT then relaxed. One cell's values scatter about the glass's. The melts were cooled under a load, which was chosen to bring six trial glasses near their measured densities. So fast a quench leaves more disorder than a real glass has, and the composition may really crystallise or unmix. VASP then calculated the cells in r²SCAN+rVV10 at one k-point, without spin. A cell counts as relaxed if no force is over 0.15 eV/Å. A learned potential proposes how the ions follow a strain or a field, and directions in which it slides are pinned. That can leave one cell's modulus a fifth too high. The moduli are Voigt's averages, an upper bound. Neighbours are counted within 0.4 Å of the sum of their covalent radii but not across four-membered rings, and their means are over the atoms. The mean bond length averages each kind of bond's median. The formation energy is from the elements' crystals and molecules, whose runs had their own cutoff and k-meshes, with no correction. The electrons' responses are plain r²SCAN's. The spectrum is of independent electrons on a finer mesh, with the empty bands raised by HSE06's shift. Tauc's line is fitted where α is 100,000 to 400,000 per cm. The index is at 1550 nm, from that spectrum alone. The index leaves out the defects' absorption, below the Tauc gap or under 0.25 eV in r²SCAN. A nearly gapless cell's index can be a fifth from the others'.", "check_against_measurements": {"summary": "Against measurements on chalcogenide films and glasses, this method's mean error, and its root-mean-square error in a change, were: density 3% low and 4% (32 cases, and 1 with no value); Young's modulus 14% low and 20% (32 cases); index 7% high and 11% (18 cases); dielectric constant κ 4% high and 24% (8 cases, and 2 with no value); Tauc gap 22% low and 29% (27 cases). Over amorphous materials of all sorts, they were 1% high and 2% for 50 bond lengths, and 1% high and 13% for 53 coordination numbers. Between like materials the Tauc gap did no better than predicting no change. There were too few cases to judge dielectric constant κ. No formation energy or thermal conductivity was compared.", "properties": {"density": {"bar": "met", "least_change_taken_as_resolved": "10%"}, "Young's modulus": {"bar": "missed, with an error in a change of 20%, against a bar of 13% and 44% for predicting no change", "least_change_taken_as_resolved": "22%"}, "refractive index": {"bar": "missed, with an error in a change of 11%, against a bar of 3.5% and 22% for predicting no change", "least_change_taken_as_resolved": "13%"}, "mean bond length": {"bar": "missed, with an error in a change of 2.7% among films, against a bar of 2% and 22% for predicting no change", "least_change_taken_as_resolved": "4%"}, "mean coordination number": {"bar": "missed, with an error in a change of 13% (15% among films), against a bar of 10% and 69% for predicting no change", "least_change_taken_as_resolved": "17%"}}, "failed": {"Tauc gap, between like materials": "an error in a change of 29%, against a bar of 9% and 24% for predicting no change"}}, "atoms_in_the_cell": {"As": 8, "Ge": 14, "Se": 78}, "density_g_per_cm3": 4.27, "youngs_modulus_gpa": 13.464, "mean_coordination": 2.36, "mean_bond_length_angstrom": 2.383, "formation_energy_ev_per_atom": -0.072, "bulk_modulus_gpa": 11.026, "shear_modulus_gpa": 5.192, "failures": [], "structure_from_the_learned_potential": {"cubic_cell_side_angstrom": 14.436, "positions_angstrom": {"As": [[0.243, 13.251, 2.789], [3.905, 8.719, 0.819], [9.523, 4.026, 12.565], [0.165, 11.12, 9.937], [4.448, 4.822, 5.718], [2.537, 5.797, 10.89], [11.971, 4.561, 9.259], [12.163, 9.68, 14.193]], "Ge": [[7.517, 12.767, 4.806], [1.917, 11.527, 5.796], [4.813, 2.85, 14.417], [1.394, 8.701, 7.822], [4.889, 3.601, 2.884], [7.656, 13.218, 13.913], [0.286, 5.261, 8.244], [8.812, 9.75, 13.995], [13.256, 2.126, 2.677], [0.821, 8.214, 0.369], [1.505, 13.193, 12.192], [9.594, 12.0, 11.13], [5.534, 5.662, 9.673], [8.487, 11.306, 7.801]], "Se": [[3.957, 0.003, 10.048], [11.432, 12.598, 9.737], [9.033, 1.88, 8.246], [13.899, 9.866, 1.419], [2.673, 5.378, 13.253], [9.146, 9.063, 8.335], [11.682, 6.961, 3.86], [6.597, 11.282, 6.384], [9.039, 2.678, 1.476], [7.106, 0.623, 5.316], [6.898, 2.837, 8.221], [7.532, 7.784, 11.43], [5.57, 9.015, 11.006], [5.444, 4.901, 0.977], [11.775, 7.301, 0.108], [10.522, 4.186, 0.302], [7.637, 12.292, 9.817], [6.635, 7.8, 5.443], [6.633, 12.22, 2.686], [12.009, 2.974, 7.412], [12.355, 10.438, 9.461], [14.037, 9.222, 6.337], [11.501, 1.426, 4.125], [9.748, 5.407, 9.55], [13.741, 4.442, 2.394], [13.418, 5.474, 4.485], [3.212, 10.785, 1.962], [3.46, 12.815, 4.507], [9.906, 9.734, 11.847], [6.53, 2.173, 12.868], [2.872, 4.127, 4.009], [12.766, 13.457, 1.287], [2.1, 13.924, 14.384], [3.843, 4.043, 9.849], [2.598, 3.038, 13.529], [10.581, 8.739, 6.519], [2.148, 6.454, 7.381], [5.913, 14.356, 12.717], [9.468, 1.132, 10.445], [3.384, 12.339, 10.96], [11.082, 2.441, 11.539], [10.477, 6.095, 11.72], [13.847, 6.704, 13.599], [13.185, 12.819, 4.679], [6.466, 5.705, 11.838], [3.442, 0.401, 5.751], [12.743, 6.473, 7.95], [2.305, 7.379, 2.029], [10.381, 10.498, 1.173], [0.863, 1.077, 3.248], [3.902, 12.53, 0.522], [6.982, 5.184, 7.872], [9.948, 6.697, 5.378], [0.447, 4.733, 10.59], [4.983, 7.917, 9.004], [0.772, 8.785, 10.097], [6.794, 11.008, 13.792], [3.071, 10.371, 7.528], [1.009, 9.736, 4.533], [7.926, 7.572, 0.123], [14.374, 3.134, 7.131], [6.42, 3.988, 4.62], [5.438, 0.258, 6.927], [1.903, 0.519, 9.064], [2.527, 8.869, 13.271], [10.294, 12.582, 6.865], [0.643, 0.704, 11.057], [4.422, 7.185, 5.043], [12.81, 1.237, 0.505], [8.66, 7.275, 2.327], [9.803, 13.476, 12.962], [9.886, 3.067, 3.593], [0.183, 13.033, 6.516], [9.796, 12.284, 4.564], [7.342, 8.872, 3.52], [4.809, 1.457, 1.906], [8.099, 13.834, 1.719], [14.325, 11.478, 12.302]]}}, "structure_relaxed_by_dft": {"cubic_cell_side_angstrom": 14.46, "positions_angstrom": {"As": [[0.306, 13.308, 2.779], [3.903, 8.693, 0.799], [9.51, 4.086, 12.738], [0.138, 11.016, 10.008], [4.607, 4.959, 5.701], [2.606, 5.684, 10.811], [12.011, 4.541, 9.321], [12.142, 9.692, 14.279]], "Ge": [[7.436, 12.948, 4.888], [1.894, 11.517, 5.834], [4.943, 2.798, 14.409], [1.376, 8.638, 7.828], [5.0, 3.656, 2.841], [7.656, 13.188, 14.023], [0.311, 5.198, 8.158], [8.809, 9.746, 14.064], [13.225, 2.131, 2.706], [0.79, 8.266, 0.369], [1.524, 13.103, 12.265], [9.615, 12.013, 11.21], [5.609, 5.725, 9.601], [8.477, 11.386, 7.842]], "Se": [[3.983, 14.242, 10.034], [11.434, 12.552, 9.751], [9.145, 2.066, 8.263], [13.887, 9.859, 1.506], [2.701, 5.195, 13.178], [9.137, 9.114, 8.329], [11.615, 6.913, 3.859], [6.502, 11.544, 6.544], [9.078, 2.659, 1.573], [7.091, 0.8, 5.309], [7.023, 3.016, 8.011], [7.523, 7.843, 11.427], [5.583, 9.081, 10.952], [5.443, 4.924, 0.88], [11.799, 7.305, 0.17], [10.543, 4.226, 0.435], [7.672, 12.343, 9.898], [6.58, 8.125, 5.392], [6.482, 12.409, 2.784], [11.969, 3.009, 7.402], [12.333, 10.387, 9.519], [14.052, 9.114, 6.318], [11.518, 1.367, 4.173], [9.815, 5.471, 9.641], [13.772, 4.461, 2.517], [13.336, 5.415, 4.609], [3.184, 10.737, 1.97], [3.487, 12.74, 4.515], [9.934, 9.755, 11.921], [6.723, 2.084, 12.946], [3.018, 4.118, 4.053], [12.813, 13.461, 1.275], [2.068, 13.878, 0.003], [4.008, 4.006, 9.77], [2.774, 2.856, 13.379], [10.529, 8.826, 6.468], [2.202, 6.408, 7.369], [5.926, 14.335, 12.835], [9.375, 1.21, 10.451], [3.409, 12.206, 11.095], [10.968, 2.47, 11.644], [10.495, 6.117, 11.811], [13.837, 6.824, 13.553], [13.22, 12.856, 4.63], [6.464, 5.753, 11.785], [3.392, 0.441, 5.502], [12.794, 6.442, 7.988], [2.286, 7.34, 1.981], [10.357, 10.503, 1.236], [0.867, 1.119, 3.19], [3.884, 12.511, 0.583], [7.136, 5.377, 7.824], [9.84, 6.782, 5.333], [0.559, 4.527, 10.452], [5.003, 7.976, 8.948], [0.711, 8.675, 10.107], [6.784, 10.983, 13.892], [2.993, 10.387, 7.63], [1.04, 9.704, 4.562], [7.927, 7.554, 0.105], [14.339, 3.1, 7.026], [6.569, 4.248, 4.491], [5.308, 0.487, 6.81], [1.931, 0.29, 9.081], [2.509, 8.905, 13.288], [10.256, 12.676, 6.874], [0.69, 0.568, 11.087], [4.423, 7.314, 5.022], [12.742, 1.228, 0.538], [8.655, 7.254, 2.312], [9.777, 13.529, 13.028], [9.912, 3.054, 3.699], [0.174, 13.049, 6.502], [9.707, 12.436, 4.575], [7.328, 8.954, 3.368], [4.945, 1.47, 1.933], [8.205, 13.758, 1.804], [14.376, 11.362, 12.379]]}}, "run_times": ["melt and quench on a learned NEP in LAMMPS, and an anneal on PET-MAD-S 1.6, 6 runs (100 atoms): 648 to 734 s each on 4 vCPUs (Intel Xeon).", "r²SCAN+rVV10 relaxation in VASP, 6 runs (100 atoms): 418 to 1,949 s each on 16 vCPUs (AMD EPYC, Intel Xeon).", "r²SCAN response to a field in VASP, 4 runs (100 atoms): 1,123 to 1,448 s each on 16 vCPUs (AMD EPYC, Intel Xeon).", "r²SCAN+rVV10 force constants in VASP, 4 runs (100 atoms): 442 to 769 s each on 16 vCPUs (AMD EPYC).", "r²SCAN+rVV10 elastic constants in VASP, 6 runs (100 atoms): 684 to 1,363 s each on 16 vCPUs (AMD EPYC, Intel Xeon).", "HSE06 levels in VASP, 4 runs (100 atoms): 166 to 233 s each on 16 vCPUs (AMD EPYC, Intel Xeon).", "r²SCAN optical spectrum in VASP, 4 runs (100 atoms): 495 to 714 s each on 16 vCPUs (AMD EPYC, Intel Xeon)."]}